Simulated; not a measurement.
{"formula": "BaCuScTe2Se", "space_group": "Cmcm", "property": "point defect", "of": {"defect": "La on Ba's site"}, "method": {"name": "HSE06 supercell at one k-point, with the atoms held where r²SCAN+rVV10 left them after a search in PBEsol, and corrected for its size", "program": "VASP 6.6.1, with our DFT code for the band gap and the permittivities, and pydefect 0.10.1 for the correction"}, "notes": ["Charges from +1 to −1 were calculated, in a supercell of 48 atoms whose images lie 9.6 Å apart. There, at one mean-value k-point, away from Γ, VASP relaxed ten defect structures with PBEsol, and then, with r²SCAN+rVV10, the best at each charge that the defect held. A relaxation stops, often at its first step in the second functional, once it is predicted to gain under 4 meV more in the first or 8 meV in the second, and that gain is counted. One that runs out of steps may have up to 50 meV left. The size correction (after Kumagai and Oba) uses a static permittivity of 15 to 25 by axis.", "Only the nearest neighbours are listed, so longer bonds may be left out.", "A shallow level's depth isn't the hybrid's own, since the model takes its mass and permittivity from the study in r²SCAN.", "The remaining notes are on the crystal's structure and ground state.", "r²SCAN+rVV10 puts Cu's and Ag's filled d levels too high, so such a compound's gap is typically 0.6 to 1.1 eV too narrow, and can close.", "With spin–orbit coupling a gap in r²SCAN+rVV10 is usually too narrow, so it needn't be nearer the real one than the gap without."], "caution": "Some of these results are doubtful; see the notes after them.", "values": {"host_band_gap_eV": 1.01, "stable_charges": [1, 0], "further_charges_may_be_stable": true, "transition_levels": [{"charges": "+1/0", "above_valence_band_eV": 1.0, "below_conduction_band_eV": 0.02, "kind": "shallow donor"}]}, "structure": {"cell": {"a": 4.225, "b": 14.522, "c": 10.556}, "sites": [["Ba", "4c", 0, 0.2656, 0.25], ["Cu", "4c", 0, 0.5277, 0.25], ["Sc", "4a", 0, 0, 0], ["Te", "8f", 0, 0.3652, 0.5535], ["Se", "4c", 0, 0.9393, 0.25]], "relaxed_in": "r²SCAN+rVV10", "starting_structure": "a calculated one from the Open Quantum Materials Database"}, "ground_state": {"method": "r²SCAN+rVV10", "program": "our DFT code", "energy_above_hull_meV_per_atom": 4, "magnetic_order": "none"}, "notes_on_the_results": {"notes": ["VASP then ran HSE06 on two of the defect's structures and on the perfect cell, with the atoms held. Those are the states that were stable in r²SCAN or might become so, with any other spin that lay lowest in PBEsol but that neither of the two could hold, and the hybrid hasn't tested any other charge. The valence-band top is the perfect cell's highest level, moved by r²SCAN's step from its k-point to the true top, and the gap of 1.0 eV is HSE06's by our DFT code. These values leave out spin–orbit coupling, which narrows the ground state's gap by 0.14 eV.", "As the Fermi level rises through the gap, the defect's charge goes from +1 to 0. (+1/0) is shallow: no deeper state of its electron was found, and a hydrogen-like model with a calculated band mass of 0.5 free-electron masses binds it by roughly 0.018 eV. No negative state was found to be stable in the gap.", "Counting from the valence-band top, the study from r²SCAN+rVV10's energies, in the same gap, has (+1/0) shallow, about 0.018 eV from the conduction-band bottom by a hydrogen-like model.", "At a charge of +1, it has 2 Se at 3.14 Å, 6 Te at 3.41 to 3.47 Å and 1 Cu at 3.67 Å, where Ba had 2 Se at 3.29 Å, 6 Te at 3.52 Å and 1 Cu at 3.81 Å.", "In HSE06 some of the charge is in a band at a charge of 0, so that state is left out.", "Where La has a partly filled d or f shell, its levels are less sure, since its structures and spins come from semilocal functionals, and a hybrid too can misplace such a shell. At a charge of −1 the extra electrons spread widely from each of the search's usual starting structures that settled in PBEsol, whose conduction band lies too low. So four distorted starting structures were relaxed again at a k-point where that band lies 0.43 eV higher. None gave a settled structure with those electrons localised in the gap. A DX centre isn't ruled out.", "These further numbers aren't settled. A state at a charge of 0 isn't counted, since some of the charge is in a band. If it is counted, then by HSE06's own states, at +1 and 0, (+1/0) lies 0.15 eV inside the conduction band. The energy of so spread an electron depends on the cell. At its one k-point, the perfect crystal's lowest empty level lies 0.40 eV above the conduction-band bottom, and the electron gains up to 0.10 eV by exchange with itself."], "on_the_method": {"known_error": "Twenty donors' levels were 0.13 eV from measured ones on average, but the eight deeper than 0.1 eV were 0.3 off and the worst 1.2."}}, "run_times": {"this_property": ["Our DFT code, r²SCAN single point, 2 runs (12 atoms): 16 s (48 k-points) and 30 s (144 k-points) on 4 vCPUs (AMD EPYC).", "Our DFT code, r²SCAN single point with band energies (12 atoms, 96 k-points, bands at 99 k-points): 16 s on 16 vCPUs (AMD EPYC).", "Our DFT code, r²SCAN single point with band energies (12 atoms, 96 k-points, bands at 8 k-points): 22 s on 4 vCPUs (AMD EPYC).", "Our DFT code, HSE06 single point with band energies (12 atoms, 81 k-points, bands at 1 k-point): 3.4 min on 16 vCPUs (AMD EPYC).", "Our DFT code, HSE06 single point (12 atoms, 81 k-points): 3.7 min on 16 vCPUs (AMD EPYC).", "Our DFT code, r²SCAN single point with band energies (12 atoms, 81 k-points, bands at 4 k-points): 14 s on 4 vCPUs (Intel Xeon).", "Our DFT code, r²SCAN DFPT Γ-point phonons, permittivity and Born charges with their ground state (12 atoms, 96 k-points, 324-point k-mesh for the density and further k-points of its own for the field's response): 3.1 min on 16 vCPUs (AMD EPYC).", "pydefect, finite-size charge corrections, 10 runs: 2 to 3 s each on 4 vCPUs (AMD EPYC), summing to 22 s.", "Its runs, timed or not, include those on the perfect crystal, and the semilocal search for the defect's structures."]}}